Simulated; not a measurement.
{"formula": "Sr2LuWO6", "space_group": "C2/m", "property": "magnetic ordering temperature, exchange couplings and magnons", "method": {"name": "r²SCAN+U (U = 3 eV on W) fit to collinear orders' energies, with a classical Monte Carlo", "program": "The DFT code and UppASD 6.0.2", "known_error": "On oxides and fluorides with a U it was mostly too low, and came within a quarter of the measured ordering temperature for 7 of 9 in our first test but only 1 of 11 in a second, where it gave 0.1 to 2 times the measured one, and it was far too high for a ferromagnetic iodide."}, "notes": ["The couplings are from the energies of collinear orders, with the relaxed crystal held. 18 runs were made, in cells of up to 40 atoms. The k-meshes have 16 to 36 points.", "The magnons are from linear spin-wave theory without anisotropy.", "The Curie–Weiss temperature is much rougher than an ordering temperature, and can have the wrong sign where couplings compete.", "A coupling's neighbours are the number of such pairs that an atom of its first site has, on average.", "With the same couplings, quantum spins S would have mean-field and Curie–Weiss temperatures (S + 1)/S times as large as these classical ones.", "With a U the couplings and magnons may still be too strong. Classical spins order too low, which can hide that in the temperature.", "The values leave out spin–orbit coupling.", "The remaining notes are on the crystal's structure and ground state.", "The gap in r²SCAN+U may be too narrow, but a U on Mo or W can also open a gap in a crystal that is really a metal.", "The magnetic orders were compared without spin–orbit coupling, which is strong on W, and can change which is lowest.", "r²SCAN+U can choose the wrong magnetic order, or give one to a crystal that really has none.", "A U can give moments to a compound with one d electron that really has none, as it does the metal SrVO₃, and VO₂, whose ions really pair."], "caution": "Some of these results are doubtful; see the notes after them.", "structure": {"cell": {"a": 9.905, "b": 5.827, "c": 5.848, "beta": 125.82}, "sites": [["Sr", "4i", 0.2484, 0, 0.7349], ["Lu", "2a", 0, 0, 0], ["W", "2d", 0, 0.5, 0.5], ["O", "4i", 0.2686, 0, 0.1885], ["O", "8j", 0.0449, 0.2587, 0.3054]], "relaxed_in": "r²SCAN+U (U = 3 eV on W)", "starting_structure": "a calculated one, made by putting other elements into a structure from the Materials Project or the Crystallography Open Database and relaxing it with the learned potential PET-OMat"}, "values": {"neel_temperature_K": 26, "mean_field_temperature_K": 60, "curie_weiss_temperature_K": -62, "model_keeps_the_order": true, "magnon_bandwidth_meV": 32, "fastest_magnon_speed_km_per_s": 22, "slowest_magnon_speed_km_per_s": 1.2, "mean_spins_with_what_they_induce_μB": {"W": 1.0}, "chief_couplings": [{"pair": "W–W", "distance_Å": 5.75, "neighbours": 4, "spins": "half opposed", "J_meV": 0.16}, {"pair": "W–W", "distance_Å": 5.77, "neighbours": 4, "spins": "half opposed", "J_meV": 0.03}, {"pair": "W–W", "distance_Å": 5.83, "neighbours": 2, "spins": "opposed", "J_meV": -5.08}, {"pair": "W–W", "distance_Å": 5.85, "neighbours": 2, "spins": "opposed", "J_meV": -3.04}, {"pair": "W–W", "distance_Å": 8.03, "neighbours": 2, "spins": "parallel", "J_meV": 0.01}, {"pair": "W–W", "distance_Å": 8.26, "neighbours": 4, "spins": "parallel", "J_meV": -0.16}]}, "ground_state": {"method": "r²SCAN+U", "program": "dft", "energy_above_hull_meV_per_atom": 2, "magnetic_order": "antiferromagnetic"}, "notes_on_the_results": {"notes": ["They are fitted to E = −Σ J e·e over pairs of unit vectors, so a positive J favours parallel spins. There are 6 couplings, out to 8.3 Å, which take in those of longer bonds. The fit misses the energies by 0.01 meV per spin, where those energies span 17 meV per spin.", "All of one atom's couplings add up to: W +15.6 meV. In such a sum each counts as positive where it favours this order. In the model, parallel spins lie 16 meV per spin above this order, with the structure held.", "In the model this order is stable against every small turn, so no spiral, canting or other order lies lower.", "In one direction its order has next to no stiffness, since its layers or chains are hardly coupled or since couplings cancel, and a lone layer or chain of such spins never quite orders. So the Monte Carlo's figure is only an estimate: the temperature at which the order spreads across the finite sample that was simulated, or across one of its layers. Whether and where the real crystal orders would depend on its anisotropy and on quantum fluctuations, which are left out.", "The remaining notes are on the crystal's structure and ground state.", "The lowest calculated mixture of competing phases rests on the fitted energy of W, with which that metal's compounds are usually off by 0.1 eV for each of its atoms, and seldom by over 0.3. Alloys and other metal-rich compounds of W are left out in r²SCAN+U, and one of them might lower the mixture."]}, "run_times": {"this_property": ["r²SCAN+U single point, 12 runs (spin-polarised): from 13 s (20 atoms, 36 k-points) to 36 s (40 atoms, 18 k-points) on 16 vCPUs (Intel Xeon), summing to 4.6 min.", "r²SCAN+U single point, 6 runs (20 atoms, spin-polarised): from 24 s (32 k-points) to 33 s (36 k-points) on 4 vCPUs (Intel Xeon), summing to 2.9 min.", "UppASD, classical Heisenberg Monte Carlo temperature scan with the model's ground state and spin waves (2 spins and 18 couplings per cell, supercells of some thousands of spins): 48 s on 16 vCPUs (AMD EPYC).", "Together these used 98 vCPU-minutes."]}}